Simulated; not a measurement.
{"formula": "RbSb(CO3)2", "space_group": "C2/c", "property": "Mössbauer parameters", "of": {"nucleus": "121Sb"}, "method": {"name": "r²SCAN", "program": "dft", "known_error": "In our tests its isomer shifts missed 16 measured ones by 0.5 mm/s on average, and its quadrupole couplings missed 83 measured ones of various elements, three of them Sb's, by 10% in the median."}, "notes": ["The parameters are for atoms at rest. Velocities are for the γ ray of 37.13 keV. The coupling is eQVzz, for the ground level's tabulated quadrupole moment Q of −543 mb (Stone, IAEA, INDC(NDS)-0833, 2021).", "The isomer shift is against InSb, from the density at the nucleus by a straight line that is fitted to the measured shifts of 16 sites. In our tests that line put InSb itself at +0.47 mm/s, and not at zero. How well it ranks similar crystals hasn't been tested.", "Spin–orbit coupling is left out, which can move the gradients at and beside Sb. In our tests it moved some heavy elements' by next to nothing, and Bi's in Bi₂Se₃ by over half.", "The remaining notes are on the crystal's structure and ground state.", "The gap in r²SCAN is typically 20 to 30% too narrow, by our tests."], "structure": {"cell": {"a": 9.204, "b": 10.148, "c": 7.465, "beta": 115}, "sites": [["Rb", "4e", 0, 0.1292, 0.25], ["Sb", "4e", 0, 0.5712, 0.25], ["C", "8f", 0.2155, 0.3918, 0.2818], ["O", "8f", 0.0719, 0.4076, 0.1278], ["O", "8f", 0.1986, 0.2044, 0.6991], ["O", "8f", 0.246, 0.4885, 0.4082]], "relaxed_in": "r²SCAN", "starting_structure": "a calculated one from the Alexandria database"}, "values": {"sites": {"Sb": {"isomer_shift_mm_per_s": -7.71, "quadrupole_coupling_mm_per_s": 12.98, "Vzz_1e21_V_per_m2": -29.6, "asymmetry": 0.51, "Vzz_axis": "along b"}}}, "ground_state": {"method": "r²SCAN", "program": "dft", "energy_above_hull_meV_per_atom": 18, "magnetic_order": "none"}, "notes_on_the_results": {"notes": ["By Löwdin's projections, Sb's valence shell holds 1.82 s and 1.62 p electrons, of which the p orbital along the axis of Vzz holds 0.68 electrons, and the two across it 0.47 each on average. These counts move charge from anions to cations, so they compare only between sites with like neighbours, and to about 0.03 electron. In our tests such counts followed large changes of a gradient, but not always those of about 10%. In a few test crystals an s electron was worth about −19 mm/s of shift, and a p electron +1."]}, "run_times": {"this_property": ["r²SCAN single point with electric field gradients (20 atoms, 128 k-points): 9 s on 16 vCPUs (Intel Xeon).", "r²SCAN single point (20 atoms, 128 k-points): 18 s on 16 vCPUs (Intel Xeon).", "Together these used 7.2 vCPU-minutes."]}}